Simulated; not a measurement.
{"material": "amorphous Si₇₉Al₂₁ oxynitride with 27% N", "nominal_atomic_percent": {"Al": 7.87, "N": 16.89, "O": 45.66, "Si": 29.59}, "how_its_cells_were_made": "The learned potential PET-MAD-S 1.6 cooled 6 melts of about 100 atoms (starting temperature 4100 to 4400 K) at 90 to 96 K/ps, with its pressure corrected to DFT's, to 45% of their starting temperature, and then to 300 K in a few ps. VASP, in r²SCAN+rVV10 without spin, then relaxed each glass's atoms and volume at 0 K. Springs kept the hot anions from pairing. So fast a quench leaves more disorder than a real glass has, and the composition may really crystallise or unmix.", "cell": "Number 4 of 6. One cell's values scatter about the glass's.", "atoms_in_the_cell": {"Al": 8, "N": 18, "O": 47, "Si": 31}, "structure": {"method": "A learned potential's quench, last relaxed in r²SCAN+rVV10 by our DFT code.", "cubic_cell_side_angstrom": 10.968, "positions_angstrom": {"Al": [[6.75, 1.56, 10.93], [2.96, 9.86, 0.82], [8.84, 9.13, 8.9], [8.93, 4.05, 2.23], [9.69, 0.68, 9.44], [6.27, 2.21, 5.94], [3.97, 3.06, 1.01], [1.34, 6.92, 4.86]], "N": [[6.03, 6.3, 7.21], [10.8, 4.21, 9.51], [5.84, 6.89, 1.16], [6.09, 5.82, 3.62], [0.9, 6.14, 0.49], [1.45, 6.05, 6.48], [8.35, 6.6, 3.01], [6.38, 0.84, 7.1], [7.74, 8.97, 10.71], [8.62, 1.5, 10.75], [5.95, 0.4, 9.68], [8.89, 10.76, 8.09], [2.67, 2.93, 10.68], [0.34, 6.89, 3.31], [7.2, 7.86, 5.26], [1.57, 3.51, 5.24], [2.08, 3.53, 8.02], [4.34, 1.84, 5.45]], "O": [[5.51, 2.46, 0.7], [10.05, 9.89, 10.19], [6.95, 9.11, 7.61], [9.29, 3.99, 3.93], [4.43, 4.74, 1.72], [2.91, 6.71, 2.18], [2.38, 0.41, 0.37], [1.99, 8.65, 0.21], [5.53, 3.19, 3.56], [2.77, 7.83, 4.57], [9.38, 10.67, 1.63], [1.49, 4.52, 2.6], [3.27, 10.34, 5.14], [7.69, 2.04, 4.89], [3.81, 0.15, 7.6], [9.28, 6.06, 10.57], [10.75, 2.63, 7.16], [6.96, 6.57, 9.7], [6.74, 9.56, 3.26], [3.16, 2.53, 2.89], [0.2, 1.62, 1.0], [5.32, 8.77, 10.31], [4.77, 8.55, 6.24], [1.69, 1.05, 6.17], [10.43, 1.72, 4.74], [9.11, 7.52, 8.41], [3.83, 4.77, 6.59], [3.48, 6.58, 10.71], [3.6, 6.92, 8.02], [1.31, 7.23, 9.06], [0.52, 1.54, 9.44], [5.1, 0.69, 3.09], [4.38, 4.7, 9.11], [3.52, 4.81, 4.12], [7.99, 10.39, 5.5], [6.43, 10.82, 1.05], [2.11, 8.66, 6.89], [9.84, 8.16, 1.37], [4.3, 9.57, 1.85], [10.24, 4.3, 1.23], [9.33, 8.83, 3.89], [6.39, 3.71, 6.77], [8.93, 2.11, 2.47], [8.06, 5.42, 5.64], [7.43, 4.57, 1.52], [8.26, 4.98, 8.2], [4.52, 2.3, 8.66]], "Si": [[9.27, 9.43, 0.59], [1.91, 7.17, 10.56], [6.46, 7.65, 10.73], [1.46, 1.67, 10.89], [10.59, 5.09, 10.85], [4.95, 4.68, 3.4], [6.99, 5.98, 2.12], [8.51, 6.24, 9.18], [0.49, 3.12, 8.56], [3.4, 3.36, 9.12], [7.47, 6.38, 4.5], [9.56, 1.29, 1.19], [4.54, 5.64, 7.77], [6.21, 7.94, 6.65], [7.83, 9.21, 4.45], [2.22, 4.48, 6.57], [9.77, 7.59, 2.9], [1.34, 6.09, 2.12], [9.05, 2.43, 4.2], [5.16, 0.87, 8.26], [4.15, 6.35, 1.18], [3.29, 0.66, 6.13], [6.32, 10.04, 10.53], [7.57, 10.65, 7.06], [2.31, 3.78, 3.75], [7.22, 5.04, 6.97], [0.59, 2.18, 5.82], [4.5, 1.95, 3.82], [3.28, 8.83, 5.71], [2.05, 7.2, 7.63], [5.62, 10.33, 2.4]]}}, "density": {"method": "The volume that VASP's r²SCAN+rVV10 gave after the learned potential's quench.", "known_error": "It was 4% from the measured density (root mean square) in 45 oxide glasses and dense films.", "g_per_cm3": 2.63}, "thermal_conductivity": {"method": "Calculated by the harmonic theory of Allen and Feldman, in r²SCAN+rVV10 without spin, by our plane-wave PAW DFT code. That relaxed the cell's atoms again at its volume, to 0.003 eV/Å, and found its force constants by perturbation theory, at 500 eV and Γ. They were interpolated to 4×4×4 wavevectors, with the long-ranged forces of the Born charges. A mode's diffusivity sums its couplings to the others by the heat flux, and we gave that sum's delta function a Gaussian's standard deviation of 1.5 meV, which is four spacings of the lower half of the modes. The modes have Bose–Einstein statistics, and the structure is frozen at every temperature. Anharmonicity, the long free paths of sound waves, any electrons' heat and a film's interfaces are left out.", "known_error": "It usually reads low, and it failed its check on films. For about 55 bulk oxide glasses at room temperature, it gave a median 0.8 of the measured value, and 0.65 to 1.1 for eight in ten. About a quarter of those were measured as diffusivities, which we multiplied by our own heat capacities. For 19 oxide and nitride films the median was 0.8 too, but that range was 0.5 to 1.6, and it predicted the changes between one laboratory's films no better than assuming none. In–Zn and In–Ga–Zn oxides read 0.45 to 0.75, and no oxide of Hf or Zr could be checked. Other temperatures are nearly unchecked, and the cold values can be much lower still, as Si₃N₄'s was at 100 K.", "at_300_k_w_per_m_k": 0.989, "along_x_y_and_z_at_300_k_w_per_m_k": [0.913, 0.987, 1.07], "by_temperature_w_per_m_k": {"100 K": 0.429, "150 K": 0.636, "200 K": 0.788, "250 K": 0.902, "300 K": 0.989, "400 K": 1.11, "500 K": 1.18, "600 K": 1.23}}, "dielectric_response": {"method": "Perturbation theory in r²SCAN+rVV10 by our DFT code, on a shifted 2×2×2 mesh, with the ions' part from the harmonic modes at Γ. One soft mode can dominate that part in a cell.", "known_error": "These weren't themselves checked against measurements. In 356 oxide cells both constants were a median 2% above those of a method in VASP, whose static constant erred by about 25% against measured oxides. That one was 1.6 to 1.8 times too high for five of nine films with much La or Zr, and only 0.4 to 0.6 of the four highest measured constants, those of Nb₂O₅, SrTa₂O₆, LaLuO₃ and a bismuth borate.", "electronic_dielectric_constant": 2.76, "static_dielectric_constant": 5.91, "mean_born_charges_e": {"Al": 2.66, "N": -2.08, "O": -1.74, "Si": 3.17}}, "run_times": ["r²SCAN+rVV10 relaxation, perturbation theory with a field and Allen–Feldman sums in our DFT code (104 atoms): 367 s on 16 vCPUs (AMD EPYC)."]}